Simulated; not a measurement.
{"formula": "Sr2Pd4Bi3Sb", "space_group": "P-4m2", "property": "electric field gradients and quadrupole couplings", "method": {"name": "r²SCAN+rVV10", "program": "our DFT code", "known_error": "In our tests on 74 crystals, 83 quadrupole couplings of various elements lay typically 10% from the measured ones, and within 25% four times in five, though small ones can be far off."}, "notes": ["The gradients are for atoms at rest. Vzz is the tensor's principal value of largest size. A coupling is the size of eQVzz/h, for the isotope's tabulated quadrupole moment Q (Stone, IAEA, INDC(NDS)-0833, 2021, and for Bi arXiv:2503.19488). A site's number counts its element's sites in the structure's order. The gradients are calculated with harder PAW data than usual, which can change the gradients at elements other than Bi by about a tenth.", "Spin–orbit coupling is left out, which can move the gradients at and beside Bi and Sb. In our tests it moved some heavy elements' by next to nothing, and Bi's in Bi₂Se₃ by over half."], "caution": "Some of these results are doubtful; see the notes after them.", "structure": {"cell": {"a": 4.793, "c": 10.748}, "sites": [["Sr", "2g", 0, 0.5, 0.2416], ["Pd", "1a", 0, 0, 0], ["Pd", "1b", 0.5, 0.5, 0], ["Pd", "2g", 0, 0.5, 0.6223], ["Bi", "1c", 0.5, 0.5, 0.5], ["Bi", "2g", 0, 0.5, 0.8736], ["Sb", "1d", 0, 0, 0.5]], "relaxed_in": "r²SCAN+rVV10", "starting_structure": "a calculated one from the Alexandria database"}, "values": {"sites": {"Sr": {"Vzz_1e21_V_per_m2": 0.24, "asymmetry": 0.95, "isotope": "87Sr", "quadrupole_coupling_size_MHz": 1.74, "highest_NQR_line_MHz": 0.268}, "Pd1": {"Vzz_1e21_V_per_m2": 0.91, "asymmetry": 0.0, "isotope": "105Pd", "quadrupole_coupling_size_MHz": 14.5, "highest_NQR_line_MHz": 4.34}, "Pd2": {"Vzz_1e21_V_per_m2": 0.42, "asymmetry": 0.0, "isotope": "105Pd", "quadrupole_coupling_size_MHz": 6.69, "highest_NQR_line_MHz": 2.01}, "Pd3": {"Vzz_1e21_V_per_m2": 0.85, "asymmetry": 0.93, "isotope": "105Pd", "quadrupole_coupling_size_MHz": 13.5, "highest_NQR_line_MHz": 3.61}, "Bi1": {"Vzz_1e21_V_per_m2": -49.7, "asymmetry": 0.0, "Vzz_axis": "along c", "isotope": "209Bi", "quadrupole_coupling_size_MHz": 507, "highest_NQR_line_MHz": 84.6}, "Bi2": {"Vzz_1e21_V_per_m2": 8.54, "asymmetry": 0.41, "Vzz_axis": "along c (towards a neighbouring Pd)", "isotope": "209Bi", "quadrupole_coupling_size_MHz": 87.2, "highest_NQR_line_MHz": 14.3}, "Sb": {"Vzz_1e21_V_per_m2": -13.9, "asymmetry": 0.0, "isotope": "121Sb", "quadrupole_coupling_size_MHz": 182, "highest_NQR_line_MHz": 54.7}}}, "ground_state": {"method": "r²SCAN+rVV10", "program": "our DFT code", "energy_above_hull_meV_per_atom": 21, "magnetic_order": "none"}, "notes_on_the_results": {"notes": ["By Löwdin's projections, Bi1's p orbital along the axis of Vzz holds 1.26 electrons, and the two across it 1.00 each on average; Bi2's p orbital along the axis of Vzz holds 1.11 electrons, and the two across it 1.19 each on average. These counts move charge from anions to cations, so they compare only between sites with like neighbours, and to about 0.03 electron. In our tests such counts followed large changes of a gradient, but not always those of about 10%.", "The gradient at Pd1, Pd2 and Pd3 is what is left of large parts that cancel. In our repeats of gradients over 0.3 × 10²¹ V/m² that passed our other checks, our DFT code's and VASP's sizes differed by over a quarter at 3 of 36 sites of Pd and 12 of 55 of Pt.", "At Sr, Pd1, Pd2, Pd3 and Sb, a coarser mesh of k-points may change the gradient by up to a quarter, or by 0.04 × 10²¹ V/m² where it is small.", "Where the asymmetry is near 1, Vzz's sign and axis say little."]}, "run_times": {"this_property": ["Our DFT code, r²SCAN+rVV10 single point with electric field gradients, 2 runs (10 atoms, 800 eV cutoff): 59 s (768 k-points) and 92 s (1,620 k-points) on 16 vCPUs (AMD EPYC).", "Our DFT code, r²SCAN+rVV10 single point (10 atoms, 384 k-points): 59 s on 4 vCPUs (AMD EPYC).", "Together these used 44 vCPU-minutes."]}}